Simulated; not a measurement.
{"formula": "K3Na4Si3(BF4)F18", "space_group": "Imm2", "property": "dielectric response", "method": {"name": "r²SCAN perturbation theory, at 0 K", "program": "dft", "known_error": "In our tests against measurements, in r²SCAN, electronic permittivities of main-group and closed-shell compounds were typically 4% too high (65 crystals)."}, "notes": ["The indices and the reflectance, at normal incidence, hold well below the gap and above the vibrations, and the polarisability is by Clausius and Mossotti's relation. A single permittivity is a mean over directions, and the single index and the reflectance follow from the mean electronic permittivity. The principal indices are listed lowest first, and the birefringence is their spread.", "Tensors have x along a and y in the plane of a and b, and a Born tensor is that of the atom at its site's listed position, with a row for each direction of the field. An element's sites are numbered in the structure's order.", "The listed frequencies are harmonic, at Γ and transverse, with each degenerate set given once, and a negative one is imaginary. Stability away from Γ wasn't calculated.", "The remaining notes are on the crystal's structure and ground state.", "The gap of a halide in r²SCAN is typically 25 to 35% too narrow, by our tests."], "caution": "Some of these results are doubtful; see the notes after them.", "structure": {"cell": {"a": 5.515, "b": 17.056, "c": 9.086}, "sites": [["K", "2a", 0, 0, 0], ["K", "4d", 0, 0.3739, 0.161], ["Na", "4d", 0, 0.1423, 0.3403], ["Na", "4d", 0, 0.33, 0.5934], ["Si", "2b", 0, 0.5, 0.7377], ["Si", "4d", 0, 0.2133, 0.9262], ["B", "2a", 0, 0, 0.6304], ["F", "2b", 0, 0.5, 0.5505], ["F", "2b", 0, 0.5, 0.9209], ["F", "4c", 0.2077, 0, 0.7201], ["F", "4d", 0, 0.0678, 0.5442], ["F", "4d", 0, 0.2026, 0.1137], ["F", "4d", 0, 0.2252, 0.743], ["F", "8e", 0.2164, 0.4289, 0.7318], ["F", "8e", 0.2181, 0.2827, 0.9456], ["F", "8e", 0.2181, 0.1436, 0.9137]], "relaxed_in": "r²SCAN", "starting_structure": "a measured one from the Crystallography Open Database"}, "values": {"static_permittivity": null, "electronic_permittivity": 1.82, "ionic_permittivity": null, "refractive_index": 1.35, "principal_refractive_indices": [1.347, 1.349, 1.35], "birefringence": 0.003, "reflectance_below_the_gap": 0.022, "electronic_polarisability_Å3_per_formula_unit": 21.9, "static_permittivity_tensor": null, "electronic_permittivity_tensor": [[1.82, 0, 0], [0, 1.82, 0], [0, 0, 1.81]], "born_charges_e": [{"site": "K1", "mean": 1.17, "tensor": [[1.17, 0, 0], [0, 1.18, 0], [0, 0, 1.16]]}, {"site": "K2", "mean": 1.18, "tensor": [[1.18, 0, 0], [0, 1.19, 0.02], [0, 0.01, 1.17]]}, {"site": "Na1", "mean": 1.09, "tensor": [[1.1, 0, 0], [0, 1.09, 0.03], [0, 0, 1.09]]}, {"site": "Na2", "mean": 1.08, "tensor": [[1.11, 0, 0], [0, 1.08, 0.04], [0, 0.01, 1.04]]}, {"site": "Si1", "mean": 3.32, "tensor": [[3.35, 0, 0], [0, 3.31, 0], [0, 0, 3.29]]}, {"site": "Si2", "mean": 3.32, "tensor": [[3.27, 0, 0], [0, 3.36, -0.02], [0, 0.03, 3.32]]}, {"site": "B", "mean": 2.25, "tensor": [[2.24, 0, 0], [0, 2.27, 0], [0, 0, 2.25]]}, {"site": "F1", "mean": -0.92, "tensor": [[-0.85, 0, 0], [0, -0.75, 0], [0, 0, -1.15]]}, {"site": "F2", "mean": -0.91, "tensor": [[-0.7, 0, 0], [0, -0.72, 0], [0, 0, -1.31]]}, {"site": "F3", "mean": -0.86, "tensor": [[-1.08, 0, -0.26], [0, -0.66, 0], [-0.27, 0, -0.85]]}, {"site": "F4", "mean": -0.85, "tensor": [[-0.63, 0, 0], [0, -1.07, 0.36], [0, 0.35, -0.84]]}, {"site": "F5", "mean": -0.94, "tensor": [[-0.75, 0, 0], [0, -0.78, 0.08], [0, 0.07, -1.29]]}, {"site": "F6", "mean": -0.91, "tensor": [[-0.72, 0, 0], [0, -0.75, 0.11], [0, 0.11, -1.26]]}, {"site": "F7", "mean": -0.93, "tensor": [[-1.03, 0.29, 0.01], [0.28, -1.03, 0], [0.02, -0.01, -0.74]]}, {"site": "F8", "mean": -0.93, "tensor": [[-1.01, -0.26, 0], [-0.27, -1.03, -0.03], [-0.01, -0.04, -0.75]]}, {"site": "F9", "mean": -0.92, "tensor": [[-1.02, 0.24, 0.04], [0.25, -1.0, -0.02], [0.04, -0.03, -0.76]]}], "infrared_active_frequencies_cm-1": [-8, 44, 44, 61, 63, 65, 69, 72, 79, 83, 92, 99, 102, 106, 111, 111, 114, 123, 131, 136, 138, 140, 151, 154, 161, 166, 171, 201, 204, 208, 218, 241, 242, 248, 253, 255, 265, 270, 278, 288, 353, 392, 393, 396, 398, 400, 401, 409, 409, 466, 470, 472, 477, 482, 485, 491, 491, 496, 502, 505, 508, 519, 519, 544, 659, 660, 665, 708, 719, 726, 728, 742, 764, 777, 783, 791, 1041, 1078, 1105], "permittivity_that_each_adds": null, "other_optical_frequencies_cm-1": [-27, 26, 72, 80, 93, 117, 173, 223, 258, 280, 291, 364, 392, 476, 491, 496, 728], "highest_polar_longitudinal_frequency_cm-1": 1124}, "ground_state": {"method": "r²SCAN", "program": "dft", "energy_above_hull_meV_per_atom": 0, "magnetic_order": "none"}, "notes_on_the_results": {"notes": ["The static permittivity is too unsure to count as a result. A polar vibration, at 8i cm⁻¹, is too near zero to tell whether the crystal would distort, since for such a vibration a real frequency under 29 cm⁻¹ can't be told from an imaginary one. From the electrons and the real vibrations alone, the static permittivity would be 5.88 along a, 5.21 along b and 4.89 along c, with a mean of 5.33.", "The lowest optical vibration's kinetic energy is 89% F, and the highest one's 79% B and 21% F.", "By site, the lowest vibration's kinetic energy is 33% F8, 17% F6, 17% F9 and 11% F7."]}, "run_times": {"this_property": ["r²SCAN DFPT Γ-point phonons, permittivity and Born charges with their ground state (33 atoms, 24 k-points): 17 min on 16 vCPUs (Intel Xeon)."]}}